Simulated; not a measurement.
{"formula": "Sc3Mn", "space_group": "Cmcm", "property": "relaxed structure and formation energy", "method": {"name": "r²SCAN", "program": "dft", "known_error": "On magnetic metals in our tests, it missed measured formation enthalpies by 0.08 eV per atom and volumes by 2% on average. Its competing phases and elements may have used any of our builds. Put on one zero, their energies agreed within 0.13 meV per atom in nine of ten, but about one magnetic run in fifty ended in another state."}, "notes": ["A learned potential took the relaxation's first steps, and DFT finished it. No distortion of lower symmetry was looked for, except any that an order of spins or orbitals brings, so the crystal may be unstable against one.", "The hull is built from a list of measured and predicted phases of these elements, in the same method. Most of those were relaxed by a learned potential and then loosely by DFT, which in a few left the potential's cell as it was.", "In our tests the cohesive energies of 22 transition metals missed by 0.4 eV per atom on average, and a compound carries its elements' errors in proportion.", "The states at the Fermi level are averaged over about 0.1 eV.", "A label such as Sc1 counts that element's sites, in the structure's order.", "r²SCAN can give a metal moments that are too large, or that the real one lacks, and can choose the wrong order."], "structure": {"cell": {"a": 3.3, "b": 11.418, "c": 9.444}, "sites": [["Sc", "4c", 0, 0.0397, 0.25], ["Sc", "8f", 0, 0.3628, 0.0369], ["Mn", "4c", 0, 0.7515, 0.25]], "relaxed_in": "r²SCAN", "before_relaxation": {"source": "a calculated one from the Open Quantum Materials Database", "space_group": "Cmcm", "cell": {"a": 3.532, "b": 10.827, "c": 8.449}, "sites": [["Sc", "4c", 0, 0.072, 0.25], ["Sc", "8f", 0, 0.3572, 0.0645], ["Mn", "4c", 0, 0.7421, 0.25]]}}, "values": {"formation_energy_eV_per_atom": -0.022, "energy_above_hull_meV_per_atom": 30, "cohesive_energy_eV_per_atom": 3.85, "band_gap_eV": 0.0, "states_at_fermi_level_per_eV_per_atom": 1.11, "unenhanced_sommerfeld_coefficient_mJ_per_K2_per_mol_of_atoms": 2.61, "density_g_per_cm3": 3.54, "volume_Å3_per_atom": 22.24, "magnetic_order": "antiferromagnetic", "kind_of_order_is_decided_in_this_method": true, "net_moment_μB_per_formula_unit": 0.0, "dimensions_of_bonding": 3, "is_polar": false, "nearest_neighbours_Å": {"Sc–Mn": 2.9}, "neighbours": {"Sc1": "3 Mn (2 at 2.93 and 1 at 3.29 Å, the nearest two 69° apart) and 10 Sc (4 at 3.29, 2 at 3.30 and 4 at 3.36 Å)", "Sc2": "3 Mn (2 at 2.90 and 1 at 3.01 Å) and 9 Sc at 3.14 to 3.36 Å [anticuboctahedron]", "Mn": "9 Sc at 2.90 to 3.29 Å and 2 Mn at 3.30 Å"}, "lowest_mixture_of_other_formulas": [{"formula": "Sc", "share_of_atoms": 0.625}, {"formula": "ScMn2", "space_group": "Fd-3m", "share_of_atoms": 0.375, "formation_energy_eV_per_atom": -0.138, "structure_is_by_analogy": true}], "energy_above_that_mixture_meV_per_atom": 30}, "notes_on_the_results": {"notes": ["The formation energy is relative to hcp Sc (ferromagnetic in r²SCAN, unlike the real metal; the moments lower that metal by about 40 meV per Sc atom) and antiferromagnetic δ-Mn (lower in r²SCAN than its usual form).", "Another structure of this formula, one built by analogy in space group P6_3/mmc, lies 21 meV per atom below the crystal. That structure has a formation energy of −0.043 eV per atom and 21.9 Å³ per atom, and is listed with 8 atoms in its primitive cell. On its own mesh of k-points, that structure's gap is zero in r²SCAN."]}, "run_times": {"relaxation_and_ground_state": ["The learned potential PET-OMat, first guess at the structure, which DFT may not use (8 atoms): 15 s on 4 vCPUs (AMD EPYC).", "r²SCAN single point, 3 runs (8 atoms, spin-polarised): from 24 s (81 k-points) to 61 s (288 k-points, light settings) on 4 vCPUs, summing to 2.3 min.", "r²SCAN relaxation, 4 runs (spin-polarised): from 10 s (8 atoms, 240 k-points, 2 steps) to 35 s (16 atoms, 120 k-points, 6 steps) on 16 vCPUs (AMD EPYC), summing to 1.7 min.", "r²SCAN single point, 5 runs (8 atoms, spin-polarised, light settings): from 24 s to 49 s (both of those: 288 k-points) on 4 vCPUs, summing to 2.7 min.", "r²SCAN single point, 14 runs (spin-polarised): from 11 s (16 atoms, 144 k-points, light settings) to 57 s (32 atoms, 72 k-points, light settings) on 16 vCPUs, summing to 4.6 min.", "r²SCAN single point with band energies (16 atoms, 288 k-points, bands at 132 k-points, spin-polarised): 39 s on 16 vCPUs (AMD EPYC).", "Together these used 2.2 vCPU-hours."]}}